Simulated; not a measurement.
{"formula": "C6H4N2O7", "space_group": "P2_1", "property": "electric field gradients and quadrupole couplings", "method": {"name": "r²SCAN+rVV10", "program": "dft", "known_error": "In our tests on 74 crystals, 83 quadrupole couplings of various elements lay typically 10% from the measured ones, and within 25% four times in five, though small ones can be far off."}, "notes": ["The gradients are for atoms at rest. Vzz is the tensor's principal value of largest size. A coupling is the size of eQVzz/h, for the isotope's tabulated quadrupole moment Q (Stone, IAEA, INDC(NDS)-0833, 2021). A site's number counts its element's sites in the structure's order.", "Our tests had no ²H, and no ¹⁴N in a molecule. Where water or a CH₃, NH₃ or NH₄ group turns, a measured coupling is an average, and can be far smaller.", "The remaining notes are on the crystal's structure and ground state.", "In a crystal of molecules, the gap in r²SCAN+rVV10 was typically 35 to 45% narrower than by G₀W₀ in our tests."], "caution": "Some of these results are doubtful; see the notes after them.", "values": {"sites": {"C1": {"Vzz_1e21_V_per_m2": -3.49, "asymmetry": 0.49}, "C2": {"Vzz_1e21_V_per_m2": -2.82, "asymmetry": 0.82}, "C3": {"Vzz_1e21_V_per_m2": 2.95, "asymmetry": 0.32}, "C4": {"Vzz_1e21_V_per_m2": 0.7, "asymmetry": 0.54}, "C5": {"Vzz_1e21_V_per_m2": 2.92, "asymmetry": 0.3}, "C6": {"Vzz_1e21_V_per_m2": -3.51, "asymmetry": 0.67}, "H1": {"Vzz_1e21_V_per_m2": 2.86, "asymmetry": 0.09, "isotope": "2H", "quadrupole_coupling_size_MHz": 0.197, "highest_NQR_line_MHz": 0.153}, "H2": {"Vzz_1e21_V_per_m2": 3.04, "asymmetry": 0.12, "isotope": "2H", "quadrupole_coupling_size_MHz": 0.21, "highest_NQR_line_MHz": 0.164}, "H3": {"Vzz_1e21_V_per_m2": 2.59, "asymmetry": 0.17, "isotope": "2H", "quadrupole_coupling_size_MHz": 0.179, "highest_NQR_line_MHz": 0.141}, "H4": {"Vzz_1e21_V_per_m2": 2.59, "asymmetry": 0.15, "isotope": "2H", "quadrupole_coupling_size_MHz": 0.179, "highest_NQR_line_MHz": 0.141}, "O1": {"Vzz_1e21_V_per_m2": -22.5, "asymmetry": 0.67, "isotope": "17O", "quadrupole_coupling_size_MHz": 13.9, "highest_NQR_line_MHz": 3.89}, "O2": {"Vzz_1e21_V_per_m2": 13.8, "asymmetry": 0.36, "isotope": "17O", "quadrupole_coupling_size_MHz": 8.53, "highest_NQR_line_MHz": 2.5}, "O3": {"Vzz_1e21_V_per_m2": 13.6, "asymmetry": 0.09, "isotope": "17O", "quadrupole_coupling_size_MHz": 8.43, "highest_NQR_line_MHz": 2.53}, "O4": {"Vzz_1e21_V_per_m2": 20.1, "asymmetry": 0.88, "isotope": "17O", "quadrupole_coupling_size_MHz": 12.4, "highest_NQR_line_MHz": 3.35}, "O5": {"Vzz_1e21_V_per_m2": 13.3, "asymmetry": 0.3, "isotope": "17O", "quadrupole_coupling_size_MHz": 8.21, "highest_NQR_line_MHz": 2.42}, "O6": {"Vzz_1e21_V_per_m2": 20.1, "asymmetry": 0.93, "isotope": "17O", "quadrupole_coupling_size_MHz": 12.4, "highest_NQR_line_MHz": 3.33}, "O7": {"Vzz_1e21_V_per_m2": 20.4, "asymmetry": 0.82, "isotope": "17O", "quadrupole_coupling_size_MHz": 12.6, "highest_NQR_line_MHz": 3.44}, "N1": {"Vzz_1e21_V_per_m2": -1.51, "asymmetry": 0.89, "Vzz_axis": "at 53° to its shortest bond (to O)", "isotope": "14N", "quadrupole_coupling_size_MHz": 0.746, "highest_NQR_line_MHz": 0.725}, "N2": {"Vzz_1e21_V_per_m2": 1.93, "asymmetry": 0.68, "Vzz_axis": "at 32° to its shortest bond (to O)", "isotope": "14N", "quadrupole_coupling_size_MHz": 0.956, "highest_NQR_line_MHz": 0.88}}}, "structure": {"cell": {"a": 6.384, "b": 4.774, "c": 11.51, "beta": 92.25}, "sites": [["C", "2a", 0.0629, 0, 0.3616], ["C", "2a", 0.0872, 0.3757, 0.2128], ["C", "2a", 0.115, 0.7987, 0.8305], ["C", "2a", 0.1346, 0.433, 0.6822], ["C", "2a", 0.1761, 0.2243, 0.3102], ["C", "2a", 0.2229, 0.5714, 0.7781], ["H", "2a", 0.2211, 0.2643, 0.6436], ["H", "2a", 0.2843, 0.9129, 0.4694], ["H", "2a", 0.3284, 0.595, 0.2084], ["H", "2a", 0.4441, 0.5915, 0.8901], ["O", "2a", 0.1291, 0.1485, 0.9684], ["O", "2a", 0.1404, 0.8474, 0.4491], ["O", "2a", 0.19, 0.5791, 0.1647], ["O", "2a", 0.3866, 0.8574, 0.9645], ["O", "2a", 0.408, 0.4828, 0.8174], ["O", "2a", 0.456, 0.1627, 0.4383], ["O", "2a", 0.4738, 0.4967, 0.3131], ["N", "2a", 0.2115, 0.9443, 0.926], ["N", "2a", 0.3746, 0.2967, 0.3554]], "relaxed_in": "r²SCAN+rVV10", "starting_structure": "a measured one from the Crystallography Open Database"}, "ground_state": {"method": "r²SCAN+rVV10", "program": "dft", "energy_above_hull_meV_per_atom": 500, "magnetic_order": "none"}, "notes_on_the_results": {"notes": ["By Löwdin's projections, N1's p orbital along the axis of Vzz holds 1.11 electrons, and the two across it 1.07 each on average; N2's p orbital along the axis of Vzz holds 0.97 electrons, and the two across it 1.15 each on average. These counts move charge from anions to cations, so they compare only between sites with like neighbours, and to about 0.03 electron. In our tests an imbalance of under 0.2 electron followed the gradient poorly.", "Where the asymmetry is near 1, Vzz's sign and axis say little."]}, "run_times": {"this_property": ["r²SCAN+rVV10 single point with electric field gradients (38 atoms, 120 k-points): 16 s on 16 vCPUs (AMD EPYC).", "r²SCAN+rVV10 single point (38 atoms, 120 k-points): 27 s on 16 vCPUs (AMD EPYC).", "Together these used 11 vCPU-minutes."]}}